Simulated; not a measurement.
{"formula": "(NH4)2NaAlF6", "space_group": "Fm-3m", "property": "Bader charges", "method": {"name": "r²SCAN, with Bader's analysis of the density", "program": "our DFT code", "known_error": "In our tests on over 100 crystals, our DFT code's and VASP's mean charges of an element differed by 0.01 e in the median, and by about 0.3 e at most, in perchlorates, where our DFT code's match a calculation with all the electrons."}, "notes": ["A Bader charge is not an oxidation state: in a salt it's usually smaller, and in an alloy it also counts how the atoms share the space.", "Our own script averages the atoms' charges, and gives any maximum of the density on a bond between two like atoms of a non-metal or metalloid to those atoms.", "The remaining notes are on the crystal's structure and ground state.", "The gap in r²SCAN is typically 20 to 30% too narrow, by our tests."], "structure": {"cell": {"a": 8.364}, "sites": [["Na", "4a", 0, 0, 0], ["Al", "4b", 0.5, 0.5, 0.5], ["N", "8c", 0.25, 0.25, 0.25], ["H", "32f", 0.3204, 0.3204, 0.3204], ["F", "24e", 0.2832, 0, 0]], "relaxed_in": "r²SCAN", "starting_structure": "a measured one from the Crystallography Open Database"}, "values": {"mean_charges_e": {"Na": 0.92, "Al": 2.63, "N": -1.14, "H": 0.51, "F": -0.88}, "mean_basin_volumes_Å3": {"Na": 8.7, "Al": 3.0, "N": 14.5, "H": 2.1, "F": 14.8}}, "ground_state": {"method": "r²SCAN", "program": "our DFT code", "energy_above_hull_meV_per_atom": 0, "magnetic_order": "none"}, "run_times": {"this_property": ["Our DFT code, r²SCAN single point with Bader charges (18 atoms, 7×7×7 k-mesh): 10 s on 4 vCPUs (AMD EPYC)."]}}